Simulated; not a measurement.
{"formula": "Hg2Zn2O2(SeO4)2·H2O", "space_group": "Pbcm", "property": "effective masses", "method": {"name": "r²SCAN without spin–orbit coupling or phonons, as the bare bands' conductivity masses, averaged over each edge's carriers at 300 K", "program": "The DFT code and BoltzTraP2 26.3.1", "known_error": "We have no test on bands as narrow as its holes', whose masses depend strongly on the functional, and whose real carriers often hop as small polarons, while in our tests the electrons' masses of 12 semiconductors were 8% off HSE06's."}, "notes": ["A carrier's mass is the harmonic mean over directions.", "The distance to the next band is the least at one k-point, among the states within 0.1 eV of the edge.", "Spin–orbit coupling on its heavy atoms can change the masses markedly.", "Coordinates of k are in the reciprocal axes of the conventional cell.", "The remaining notes are on the crystal's structure and ground state.", "The gap of an oxide of Zn, Cd, In or tetravalent Sn in r²SCAN is often half the real one."], "caution": "Some of these results are doubtful; see the notes after them.", "structure": {"cell": {"a": 6.205, "b": 11.44, "c": 13.397}, "sites": [["Hg", "4d", 0.0284, 0.1731, 0.25], ["Hg", "4d", 0.2931, 0.9225, 0.25], ["Zn", "8e", 0.4746, 0.6707, 0.1311], ["H", "8e", 0.2092, 0.6923, 0.5287], ["Se", "8e", 0.2278, 0.0875, 0.5756], ["O", "4c", 0.6892, 0.25, 0], ["O", "4d", 0.2782, 0.7381, 0.25], ["O", "4d", 0.3342, 0.1035, 0.25], ["O", "8e", 0.0151, 0.6354, 0.5999], ["O", "8e", 0.2423, 0.5478, 0.1177], ["O", "8e", 0.2847, 0.0945, 0.0442], ["O", "8e", 0.4004, 0.1656, 0.6414]], "relaxed_in": "r²SCAN", "starting_structure": "a measured one from the Crystallography Open Database"}, "values": {"electron_mass_mₑ": 0.38, "electron_masses_by_direction_mₑ": {"along b": 0.33, "along a": 0.35, "along c": 0.49}, "electron_density_of_states_mass_mₑ": 0.38, "effective_density_of_conduction_states_at_300_K_per_cm3": 5.8e+18, "conduction_bottom_at": "Γ", "distance_to_the_next_conduction_band_eV": 0.62, "hole_mass_mₑ": 5.0, "hole_masses_by_direction_mₑ": {"along a": 2.9, "along c": 6.2, "along b": 10}, "hole_density_of_states_mass_mₑ": 6.0, "effective_density_of_valence_states_at_300_K_per_cm3": 3.7e+20, "valence_top_at": "Γ", "distance_to_the_next_valence_band_eV": 0.0}, "ground_state": {"method": "r²SCAN", "program": "dft", "energy_above_hull_meV_per_atom": 0, "magnetic_order": "none"}, "notes_on_the_results": {"notes": ["HSE06 puts the valence top at zone-boundary point k = (0.5, 0, 0), so the holes' masses may differ from these."]}, "run_times": {"this_property": ["r²SCAN single point with band energies, 8 runs (76 atoms, 12 k-points): from 15 s (bands at 18 k-points) to 4.1 min (bands at 245 k-points) on 16 vCPUs, summing to 15 min.", "BoltzTraP2, band interpolation and Boltzmann transport (76 atoms, 15 bands, 418 irreducible k-points): 5 s on 4 vCPUs (AMD EPYC).", "Together these used 3.9 vCPU-hours."]}}